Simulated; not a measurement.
{"formula": "PbMoO4", "space_group": "I4_1/a", "property": "the electronic and static permittivities, Born charges and optical vibrations at Γ", "method": {"name": "the dielectric response, starting from the crystal as relaxed in r²SCAN+rVV10", "program": "our DFT code", "run_in": "r²SCAN+rVV10", "as_run": ["Our DFT code calculated the response to a field by perturbation theory in r²SCAN, and the vibrations at Γ from displacements in r²SCAN+rVV10, for the relaxed crystal."], "by_quantity": ["birefringence: r²SCAN, of the electrons alone, at long wavelengths; in size", "electronic permittivity: r²SCAN", "refractive index: r²SCAN, of the electrons alone, at long wavelengths"], "in_general": "Perturbation theory gives the electronic permittivity and, except in most magnets, the Born charges. Where it can't take the ground state's functional, another stands in. Harmonic vibrations give the ions' part. Against measurements, r²SCAN's electronic permittivity was typically 5% off (HSE06's 2%), at worst 31% high or 66% low, and the top frequency 3%. Across 120 crystals, r²SCAN's static permittivity was typically 4% off below 20, and 21% above. Our DFT code gives the electrons' response and force constants. A repeat uses VASP. Our own scripts take slopes where runs give only forces or Berry phases, impose symmetry and sum rules, find the modes, and apply Gonze and Lee's formulas."}, "notes": ["Our DFT code calculated the response to a field by perturbation theory in r²SCAN, and the vibrations at Γ from displacements in r²SCAN+rVV10, for the relaxed crystal."], "structure": {"origin_choice": 2, "cell": {"a": 5.428, "c": 11.965}, "sites": [["Pb", "4a", 0, 0.25, 0.125], ["Mo", "4b", 0, 0.25, 0.625], ["O", "16f", 0.1411, 0.0167, 0.707]], "relaxed_in": "r²SCAN+rVV10", "starting_structure": "a measured one from the Crystallography Open Database"}, "values": {"electronic_permittivity": "5.03 (in r²SCAN)", "static_permittivity": 24.1, "refractive_index": "2.242 (in r²SCAN)", "birefringence": "0.094 (in r²SCAN)", "lowest_optical_vibration_at_Γ_in_cm⁻¹": 66, "highest_vibration_at_Γ_without_the_longitudinal_shift_in_cm⁻¹": 885, "highest_vibration_at_Γ_with_the_longitudinal_shift_in_cm⁻¹": 896}, "notes_on_the_results": {"notes": ["Electronic permittivity ε∞, with the ions held: 5.17 in the plane of a and b and 4.75 along c, with a mean of 5.03. Well below the gap and above the vibrations, the mean gives a refractive index of 2.242, and the birefringence is 0.094, with the lower index for a field along c.", "Born charges in e, as means over directions: Pb +3.96, Mo +4.98, O −2.24 (principal values −4.22, −1.62 and −0.87).", "Static permittivity, with the ions free and the cell held: 24.0 in the plane of a and b and 24.1 along c, with a mean of 24.1. Of the 19.0 that the ions add to the mean, 10.3 comes from the vibration at 92 cm⁻¹ (kinetic energy 36% Pb, 33% O and 31% Mo) and 5.47 from that at 78 cm⁻¹ (43% Pb, 36% Mo and 21% O). The polar vibrations' mean frequency, weighted by what each adds and taken over inverse squares, is 93 cm⁻¹.", "Optical vibrations at Γ, without the longitudinal shift, run from 66 to 885 cm⁻¹, and number 33. The lowest one's kinetic energy is 97% Pb, and the highest one's 100% O. With the field that a long polar wave brings, the highest frequency in any direction is 896 cm⁻¹, and that vibration's kinetic energy is 79% O and 21% Mo."]}, "run_times": {"this_calculation": ["Our DFT code, r²SCAN+rVV10 finite-difference Γ-point phonons with their ground state (12 atoms, 75 k-points): 2.2 min on 16 vCPUs (Intel Xeon).", "Our DFT code, r²SCAN DFPT permittivity and Born charges with their ground state (12 atoms, 75 k-points, 144-point k-mesh for the field's response in a reduced basis): 3.3 min on 16 vCPUs (Intel Xeon).", "Together these used 88 vCPU-minutes."]}}